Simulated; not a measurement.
{"property": "core-level binding energies and their shifts (XPS)", "surface": "amorphous InGaZnO₄ with 6.9 OH per nm²", "species": "aniline (aniline), adsorbed whole. Its N is bonded to 1 Ga of the surface. It donates 1 hydrogen bond.", "structure_from": "r²SCAN+rVV10 in our DFT code relaxed it, after a search with a learned potential. It's the lowest structure found in which the adsorbate stays whole, and its reactions, which may lead lower, weren't searched for. In that functional it lies at -1.28 eV from the clean slab and the free adsorbate.", "series": ["Core levels after adsorption of aniline on hydroxylated amorphous oxides, changing the oxide"], "slab": "The slab was cut from a glass that the learned potential PET-MAD-S 1.6 quenched from the melt, and that r²SCAN+rVV10 relaxed to zero stress. Its lower part is held, and carries three split water molecules. That potential placed the water, and annealed the slab, and r²SCAN+rVV10 then chose among several forms. Here its cell has 55 O, 12 Zn, 12 In, 12 Ga, 21 H, N and 6 C in all, on 1.16 nm², which makes 0.86 of the added species per nm². This is one patch of 1.2 nm² of one glass, whose sites differ from each other and from other patches'. The clean face is metastable, as a rearranged form of a slab of 105 atoms lies about 0.4 eV lower in r²SCAN+rVV10.", "definition": "A binding energy is the energy that takes one electron out of that atom's core shell, with the other electrons relaxed and the nuclei held, as in the main line of an X-ray photoelectron spectrum (XPS). It counts from the clean face's vacuum level, with the substrate's own lines held where they are on the clean face, as spectra are aligned in practice. A measured spectrum counts from the sample's Fermi level, and so lies several eV lower, so it's the distances between the lines here, the substrate's included, that compare with one. A shift is this line less the other, so that a positive one is a higher binding energy. Its initial-state part is the change in the depth of the shell's Kohn–Sham level without a hole, and its final-state part is the rest, which is negative where the hole is better screened. Satellites, multiplets and vibrations are left out.", "method": "Plane-wave PAW DFT in VASP 6.6.1, in r²SCAN, HSE06 and PBEsol, all on that one structure, with a cutoff of 450 eV, real-space projectors, Gaussian smearing of 0.05 eV, the Γ point, and the Coulomb kernel cut off across the vacuum. The PAW files are O, Zn, In_d, Ga_d, H, N_GW and C. Each energy is the difference of two self-consistent total energies, with and without the hole (ΔSCF). The hole is spherical and has no spin, and the rest of the core is frozen. The runs have no spin. The electron leaves the slab. Our own classical correction turns the thin slab, with a hole in every cell, into a thick solid with one hole. It treats the hole as a charge in a layered dielectric (after Komsa and Pasquarello, Phys. Rev. Lett. 110, 095505, 2013), whose permittivity is the slab's own answer to a field in r²SCAN. With a hole the bands' fillings are held, with few or no empty bands, so VASP's warnings of too few bands and of their order are expected. The energy is minimised until a step gains under 3 meV, or for at most 16 steps (twice, if those still gain over 30), in PBEsol from the ground state's orbitals, and then in each other functional from the last one's. That aims at the state which grows out of the ground state, though where the hole pulls an empty level down, electrons can drift into it. Charges are Bader's, from critic2, and count the hole's own. They're only a rough guide to a shift, since a hole makes its atom's basin swell, and the border between two atoms of one element moves easily. So a species' gain of Bader electrons overstates what the hole draws from the slab, most of all where its atom is bonded to the surface. A bond here is a distance within about 0.4 Å of the sum of two covalent radii.", "scale": "The calculation gives only differences, so each functional is made to match one measured line of each element, which no shift depends on: N 1s at 405.52 eV in NH3 gas (as given by Jana and Herbert, 2023); C 1s at 290.84 eV in CH4 gas (as given by Wang and Chong, 2025); Ga 2p3/2 at 1116.4 eV from the Fermi level in gallium (as given by the X-Ray Data Booklet), with HSE06 made to match r²SCAN on GaMe3 gas instead; In 3d5/2 at 443.9 eV from the Fermi level in indium (as given by the X-Ray Data Booklet), with HSE06 made to match r²SCAN on InMe3 gas instead; O 1s at 539.9 eV in H2O gas (as given by Ozaki et al., 2016); Zn 2p3/2 at 1021.8 eV from the Fermi level in zinc (as given by the X-Ray Data Booklet), with HSE06 made to match r²SCAN on ZnMe2 gas instead. ", "known_errors": "Our lab check was on OH, water and small molecules on oxides, half of them on TiO₂. r²SCAN missed 14 measured shifts between two lines of one element in one sample by 0.30 eV on average, or 11% of their mean size (HSE06 by 0.31 eV and PBEsol by 0.29 eV), and by 1.1 at most, and had the right sign in 14 of the 14 of 0.2 eV or more. It missed 4 distances between lines of unlike elements by 0.34 eV on average, or 0.16% (HSE06 by 0.26 eV and PBEsol by 0.53 eV), and by 0.5 at most. That met our own marks. It had no case like this one, with such a species on this sort of substrate, so these values' errors may be larger. The scale of Ga, In and Zn is set in a metallic crystal, and carries over to other materials less well. On such scales r²SCAN's binding energies of gases were off from measurements by -0.1 to +0.1 eV for Sn, -1.2 to -0.3 eV for Ti, -1.1 to -0.3 eV for Cr, +0.3 to +0.4 eV for Fe and +0.2 to +0.9 eV for Co (at most 0.3%), and no other element was tested. A distance between such a line and another element's has that error too, and shifts between like compounds should be surer. On the molecules by which we chose the PAW files, r²SCAN's shifts differed on average from those of all-electron PySCF, whose whole core relaxes, by 0.04 eV for N (1%; 8 molecules; 0.02 eV in the final-state part alone), 0.05 eV for C (1%; 10 molecules; 0.03 eV in the final-state part alone), 0.04 eV for Ga (2%; 4 molecules; 0.29 eV in the final-state part alone), 0.04 eV for In (2%; 3 molecules; 0.08 eV in the final-state part alone), 0.03 eV for O (2%; 8 molecules; 0.05 eV in the final-state part alone) and 0.14 eV for Zn (6%; 3 molecules; 0.29 eV in the final-state part alone). In tests on a few insulators and semiconductors, a line moved by 0.03 eV on average and 0.16 at most with the holes twice as far apart, at the same coverage (21 holes, in PBEsol); by 0.03 eV on average and 0.10 at most with a thicker slab (9 holes, in PBEsol); by 0.01 eV on average and 0.08 at most with a finer k-mesh (15 holes, in PBEsol); by 0.03 eV on average and 0.13 at most with a cutoff of 600 eV and exact projectors (9 holes, in r²SCAN). Between our thin slabs of one compound, the distance of the substrate's own lines from each other varies by up to about 0.4 eV (0.7 in SrTiO₃). No shift of a surface species from a free molecule was checked against measurements, and such a one also has the error of the face's vacuum level. The lines are for this coverage, and include the field of the species in the other cells. In three PBEsol tests outside metals, a quarter of the coverage moved a line by 0.14 to 0.37 eV, or 14 to 27% of the species' change to the vacuum level. A line also depends on its structure: bonds 0.02 Å shorter moved one molecule's Hf 4f by 0.22 eV.", "substrate": {"about": "Its own lines are of a hole on one atom near the clean slab's middle, which is only 5 Å under its outermost atoms, moved by their initial-state shifts to the mean of that element's atoms there.", "binding_energy_eV": {"In 3d5/2": {"r²SCAN": 448.97, "HSE06": 449.05, "PBEsol": 448.82}, "Ga 2p3/2": {"r²SCAN": 1121.72, "HSE06": 1121.84, "PBEsol": 1121.49}, "Zn 2p3/2": {"r²SCAN": 1025.85, "HSE06": 1025.97, "PBEsol": 1025.75}, "O 1s": {"r²SCAN": 534.55, "HSE06": 534.54, "PBEsol": 534.64}}, "standard_deviation_of_those_atoms'_levels_in_r²SCAN_eV": {"In": 0.35, "Ga": 0.36, "Zn": 0.21, "O": 0.43}, "electronic_permittivity_in_the_slab's_middle_in_r²SCAN": 4.0, "change_of_the_vacuum_level_from_the_clean_face's_in_r²SCAN_eV": -0.52}, "lines": [{"line": "N 1s", "atom": "N1", "which_is": "N in aniline, bonded to 2 H and C, and to Ga of the surface", "atoms_like_it_with_itself": 1, "bond_lengths_ang": {"H": [1.01, 1.02], "C": [1.42], "surface Ga": [2.26]}, "hydrogen_bonds": ["donated to O, 1.98 Å from the H"], "height_over_the_clean_face's_outermost_heavy_atom_ang": -0.1, "binding_energy_eV": {"r²SCAN": 405.05, "HSE06": 405.14, "PBEsol": 404.96}, "shifts": [{"from": "free aniline's N bonded to 2 H and C", "eV": {"r²SCAN": -0.24, "PBEsol": -0.35}, "initial-state_part_in_r²SCAN_eV": 1.23, "final-state_part_in_r²SCAN_eV": -1.47}], "in_r²SCAN": {"bader_charge_without_and_with_the_hole_e": [-1.3, -1.28], "species'_gain_of_bader_electrons_with_the_hole": 0.17, "correction_for_the_hole's_images_already_included_eV": 2.94}}, {"line": "C 1s", "atom": "C2", "which_is": "C in aniline, bonded to 2 C and N", "atoms_like_it_with_itself": 1, "bond_lengths_ang": {"C": [1.39, 1.39], "N": [1.42]}, "height_over_the_clean_face's_outermost_heavy_atom_ang": 0.9, "binding_energy_eV": {"r²SCAN": 291.06, "HSE06": 291.18, "PBEsol": 291.02}, "shifts": [{"from": "free aniline's C bonded to N and 2 C", "eV": {"r²SCAN": -0.28, "HSE06": -0.23, "PBEsol": -0.38}, "initial-state_part_in_r²SCAN_eV": 0.88, "final-state_part_in_r²SCAN_eV": -1.16}], "in_r²SCAN": {"bader_charge_without_and_with_the_hole_e": [0.2, -0.88], "species'_gain_of_bader_electrons_with_the_hole": 0.13, "correction_for_the_hole's_images_already_included_eV": 3.12}}, {"line": "C 1s", "atom": "C3", "which_is": "C in aniline, bonded to H and 2 C", "atoms_like_it_with_itself": 5, "bond_lengths_ang": {"H": [1.08], "C": [1.39, 1.39]}, "height_over_the_clean_face's_outermost_heavy_atom_ang": 2.8, "binding_energy_eV": {"r²SCAN": 289.83, "HSE06": 289.95, "PBEsol": 289.8}, "shifts": [{"from": "free aniline's C bonded to H and 2 C (the one at 289.69 eV in r²SCAN, 1.39 and 1.39 Å from its heavy neighbours)", "eV": {"HSE06": 0.2, "PBEsol": 0.02}, "initial-state_part_in_r²SCAN_eV": 1.11, "final-state_part_in_r²SCAN_eV": -0.97}], "in_r²SCAN": {"bader_charge_without_and_with_the_hole_e": [-0.01, -1.25], "species'_gain_of_bader_electrons_with_the_hole": 0.13, "range_of_the_like_atoms'_initial-state_shifts_from_this_one_eV": [-0.06, 0.12], "correction_for_the_hole's_images_already_included_eV": 3.22}}, {"line": "Ga 2p3/2", "atom": "Ga4", "which_is": "surface Ga bonded to 4 O, and to N of the species", "atoms_like_it_with_itself": 1, "bond_lengths_ang": {"O": [1.84, 1.89, 1.9, 1.96], "species N": [2.26]}, "height_over_the_clean_face's_outermost_heavy_atom_ang": -2.3, "binding_energy_eV": {"r²SCAN": 1122.18, "HSE06": 1122.35, "PBEsol": 1121.95}, "shifts": [{"from": "the substrate's own line", "eV": {"r²SCAN": 0.47, "HSE06": 0.51, "PBEsol": 0.46}, "initial-state_part_in_r²SCAN_eV": 0.38, "final-state_part_in_r²SCAN_eV": 0.09}], "in_r²SCAN": {"bader_charge_without_and_with_the_hole_e": [1.91, 2.26], "correction_for_the_hole's_images_already_included_eV": 2.69}}], "agreement_of_the_functionals": {"shifts_whose_sign_they_agree_on": 3, "shifts_whose_sign_they_disagree_on": 0, "other_shifts_within_0.1_eV_of_zero_in_one_or_more": 1, "their_mean_span": "0.15 eV, or 53% of the shifts' mean size"}, "clean_face's_top_atoms'_binding_energies_in_r²SCAN_eV": ["Ga bonded to 4 O, 2.0 Å deep: 1121.90", "Ga bonded to 4 O, 2.5 Å deep: 1122.23", "Ga bonded to 5 O, 1.8 Å deep: 1122.26"], "structure": {"about": "In Å, with z along the outward normal. The atoms with lines are numbered, and the rest of the species and the slab's nearest atoms follow.", "cell_ang": [[10.829, 0.0, 0.0], [0.318, 10.751, 0.0], [0.0, 0.0, 26.0]], "atoms": ["N1 0.00 0.00 0.00", "C2 0.97 0.00 1.04", "C3 3.00 0.04 2.96", "Ga4 0.58 0.03 -2.19", "C 1.65 -1.17 1.37", "C 2.66 -1.15 2.32", "C 2.31 1.20 2.65", "C 1.29 1.19 1.70", "H -0.61 0.82 0.06", "H -0.57 -0.84 -0.01", "H 1.41 -2.10 0.88", "H 3.18 -2.07 2.57", "H 3.80 0.06 3.70", "H 2.55 2.13 3.14", "H 0.74 2.09 1.47", "O 1.34 1.70 -2.06", "O -1.27 -0.33 -2.39", "O 2.02 -1.18 -1.90", "O 1.01 -0.06 -4.10", "O -0.81 2.77 -0.13", "O 1.63 -4.11 -0.08", "H 0.80 -4.30 0.37", "H 3.50 1.09 0.58", "H 3.73 -2.85 0.22", "Zn 1.48 -2.98 -1.69", "Ga 0.65 3.13 -1.14", "H -1.27 3.61 0.05", "O 2.42 3.40 -0.50", "In 2.91 -1.09 -3.96", "Ga 0.83 1.62 -4.90", "In -1.25 -1.96 -3.82", "O 4.44 -2.63 -0.39", "O -0.35 -3.17 -2.34", "O 3.99 1.04 -0.25", "O -0.67 2.43 -4.18", "Ga 3.22 2.08 -1.70", "O 3.99 0.79 -2.90"]}, "run_times": ["the ground state of a slab in VASP, in PBEsol and then r²SCAN and then HSE06, with its answer to a field (119 atoms): 2,138 s on 16 vCPUs (Intel Xeon).", "a core hole of a slab in VASP, in PBEsol and then r²SCAN and then HSE06, 4 runs (119 atoms): 862 to 1,359 s each on 16 vCPUs (AMD EPYC, Intel Xeon)."]}